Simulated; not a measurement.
{"step": "CH3CH2OH* → CH2CH2OH* + H*", "covered_by": "dmpd*, 2 in the cell, or 1.3 a nm²", "abbreviations": {"dmpd": "2,4-dimethylpentadienyl, C7H11"}, "face": "Ru(0001)", "about": "Part of a network of reactions for the thermal atomic layer deposition of Ru on itself. The slab was cut from the crystal at rev-vdW-DF2's lattice (a = 2.711, c = 4.276 Å), and is 6.4 Å thick, with its lowest 50% of atoms held. In rev-vdW-DF2's tests of this slab with Cl, CO and an adatom, a finer k-mesh than the energies' moved an energy of adsorption by up to 0.01 eV (0.5%), a wider cell (where the site was the same) by 0.01 eV (0.6%), and more held layers by 0.07 eV (3.3%), where the percentages are of those energies' mean size.", "method": "Plane-wave PAW DFT in our DFT code. rev-vdW-DF2 made the structures and vibrations, from starts that learned potentials proposed, and r²SCAN+rVV10, optB88-vdW and RPBE are single points on those structures. optB88-vdW is close kin to rev-vdW-DF2, so their agreement shows little. RPBE has no dispersion, so it binds large fragments too weakly, to the slab and to each other. A star marks what is adsorbed. Energies are electronic, with no zero-point energy unless they say so. PET-MAD ran with D3 dispersion. The slab is Ru100, with its lowest 50 atoms held, in a cell of 1.59 nm² by 25 Å, with a dipole correction. Its k-mesh is 2×2 shifted for structures and 3×3 shifted for energies, which are extrapolated from a Gaussian smearing of 0.2 eV. Each energy had a search for lower electronic states. rev-vdW-DF2's also tested for a magnet, and the other methods have spin only where it found one. In a bond or a structure the slab's atoms are marked (s) and the layer's (l), and z is from the slab's highest atom under the layer alone. Atoms count as bonded within 1.22 times the sum of their covalent radii plus 0.1 Å, and hollows of different stacking aren't told apart. Wavenumbers are with the slab held still, so by the reduced mass the stretch of a bond to one of its atoms is too low, by up to about half where that atom is much the lighter. The layer is held still too, so the stretch of a heavy atom's bond to one of its light atoms can be several times too low. The layer's copies are spectators, and whatever the equation names is added to them. Every structure has that same count, which stay whole on the slab but are arranged anew, and its energy is taken against the layer alone, as its own search arranged it, which needn't be the lowest way. What is added can squeeze the spectators into the rest of a small cell, which can cost more than on a wide face at this coverage. Only a metal atom that is added, bare or in a complex, may bond to spectators, and not if one of its ligands is their like. Any other bond to one counts as another species, and so as another step. Whether such a layer would form, or last at a process's temperature, isn't tested here. Each reactant and product is at its lowest found, in a cell of its own with the whole layer.", "the_layer_alone_in_rev-vdW-DF2": {"copies_by_their_bonds": {"C to 1 Ru (×3); C to 3 Ru (×2); H to 1 Ru": 2}}, "search": "The learned potential PET-MAD began 18 scans and 40 guesses with the bonds half made, tried tops in 64 further arrangements of the spectators, and refined the lowest. DFT tried 3 of its lowest paths, and a lower one may exist. Moves between sites, of the spectators too, are taken to be faster than the step.", "known_errors": ["Against 15 barriers of small molecules on Ru, Rh, Ir and NiAl, derived from measurements (three are those of functionals that match molecular beams, one of them RPBE), the mean absolute error was 0.41 eV (46% of the mean size) in rev-vdW-DF2, 0.50 (55%) in r²SCAN+rVV10, 0.35 (39%) in optB88-vdW and 0.16 (18%) in RPBE. On average rev-vdW-DF2 put the 7 from the gas 0.56 eV (77%) too low, the 5 splittings on the surface 0.29 eV (31%) too low and the 3 recombinations 0.28 eV (22%) too high. In rev-vdW-DF2, 29 differences between them of over 0.2 eV (0.87 on average) were 58% off, and 86% had the right sign. So rev-vdW-DF2 missed our pass mark (0.2 eV and 25%, with differences under 50% off and 85% right in sign). RPBE met it. Trends between faces are barely tested. No measured case had a halogen, a precursor or a large ligand, or was on Mo or a silicide.", "That check is of clean faces. Among spectators only two values were checked, water's binding among O on Ru and CO's barrier to burning among O on Rh (with 0.44 of a layer, against the measured 0.5), and the mean absolute error was 0.18 eV (20% of the mean size) in rev-vdW-DF2, 0.33 (37%) in r²SCAN+rVV10, 0.18 (21%) in optB88-vdW and 0.27 (30%) in RPBE. These are too few for a pass.", "A lower arrangement may exist. A fragment that is no step's reactant has seldom had such a start.", "Of 161 random states and tops on covered faces, a search twice as long from another seed found one lower by over 0.1 eV for 29 (18%), by 1.12 eV at most, and only a higher one for 25. It found one for 1 of the 2 that had none.", "In 14 random cases with no spin in the narrower cells, VASP's r²SCAN+rVV10 gave the saddles' heights over their two ends within 0.008 eV of this program's on average (1.0% of their mean size), and 0.04 eV at worst."], "outcome": "The top is a saddle that was converged on DFT's forces, with a negative curvature along its mode. DFT relaxations from its two sides gave the structures before and after it. Those could stop at 0.05 eV/Å, so either may be a shelf and no true minimum.", "top_above_the_reactants_eV": {"covered": {"rev-vdW-DF2": 0.64, "r²SCAN+rVV10": 0.62, "optB88-vdW": 0.74, "RPBE": 0.96, "range": "0.34 eV, 46% of their mean size (0.12 eV without RPBE)"}, "clean": {"rev-vdW-DF2": 0.59, "r²SCAN+rVV10": 0.56, "optB88-vdW": 0.7, "RPBE": 0.87}}, "top_above_the_free_molecule_eV": {"covered": {"rev-vdW-DF2": -0.05, "r²SCAN+rVV10": -0.24, "optB88-vdW": -0.01, "RPBE": 1.11, "range": "1.35 eV, 383% of their mean size (0.23 eV without RPBE)", "signs": "differ, but only by RPBE's"}, "clean": {"rev-vdW-DF2": -0.24, "r²SCAN+rVV10": -0.45, "optB88-vdW": -0.17, "RPBE": 0.84}}, "top_above_the_products_eV": {"covered": {"rev-vdW-DF2": 0.82, "r²SCAN+rVV10": 0.85, "optB88-vdW": 0.87, "RPBE": 0.77, "range": "0.10 eV, 12% of their mean size (0.05 eV without RPBE)"}, "clean": {"rev-vdW-DF2": 0.85, "r²SCAN+rVV10": 0.95, "optB88-vdW": 0.81, "RPBE": 0.74}}, "reaction_energy_eV": {"covered": {"rev-vdW-DF2": -0.18, "r²SCAN+rVV10": -0.23, "optB88-vdW": -0.12, "RPBE": 0.19, "range": "0.42 eV, 233% of their mean size (0.11 eV without RPBE)", "signs": "differ, but only by RPBE's"}, "clean": {"rev-vdW-DF2": -0.26, "r²SCAN+rVV10": -0.38, "optB88-vdW": -0.11, "RPBE": 0.13}}, "rise_of_the_top_from_the_clean_face_eV": {"rev-vdW-DF2": 0.2, "r²SCAN+rVV10": 0.21, "optB88-vdW": 0.17, "RPBE": 0.27, "range": "0.10 eV, 47% of their mean size (0.04 eV without RPBE)", "signs": "agree"}, "rates": {"about": "By transition-state theory, at kT/h over the highest in free energy of the top and the two sides, with no tunnelling, diffusion or count of equivalent paths. Where two fragments meet, a constant is per site, and is to be multiplied by both coverages. The adsorbate's atoms vibrate harmonically on a rigid slab, with imaginary modes and those under 50 cm⁻¹ raised to that, which understates the entropy of what is loosely bound. They leave out the layer's own vibrations and the entropy of its arrangements.", "°C": [200, 300, 400], "forward": {"rev-vdW-DF2_zero_point_change_to_the_top_eV": -0.15, "rev-vdW-DF2_prefactor_over_the_top_at_300_°C_per_s": "6.7e+11", "log10_rate_constant_per_s": {"rev-vdW-DF2": [6.5, 7.5, 8.2], "r²SCAN+rVV10": [6.8, 7.7, 8.4], "optB88-vdW": [5.5, 6.6, 7.4], "RPBE": [3.1, 4.7, 5.8], "range": [3.7, 3.0, 2.6], "range_without_RPBE": [1.3, 1.1, 1.0]}}, "backward": {"rev-vdW-DF2_zero_point_change_to_the_top_eV": -0.01, "rev-vdW-DF2_prefactor_over_the_top_at_300_°C_per_s": "1.3e+13", "log10_rate_constant_per_s": {"rev-vdW-DF2": [4.4, 6.0, 7.1], "r²SCAN+rVV10": [4.1, 5.7, 6.9], "optB88-vdW": [3.9, 5.6, 6.8], "RPBE": [4.9, 6.4, 7.4], "range": [1.0, 0.8, 0.6], "range_without_RPBE": [0.5, 0.4, 0.3]}}, "from_the_gas": {"about": "Of an ideal gas that is trapped at every collision, and then either leaves or takes this step, on 15 sites a nm². It assumes a free way to where the path begins, which may be a ready hole in the layer, so the real chance may be orders of magnitude lower.", "collisions_per_site_and_s_at_10_Pa": [12000.0, 11000.0, 10000.0], "log10_chance_per_collision_if_the_way_in_is_free": {"rev-vdW-DF2": [-3.0, -3.2, -3.3], "r²SCAN+rVV10": [-1.0, -1.5, -1.8], "optB88-vdW": [-3.4, -3.6, -3.6], "RPBE": [-15.4, -13.4, -12.0], "range": [14.4, 11.9, 10.2], "range_without_RPBE": [2.4, 2.1, 1.8]}}}, "in_rev-vdW-DF2": {"apart": {"CH3CH2OH*": "O to 1 Ru", "CH2CH2OH*": "C to 1 Ru; O to 1 Ru", "H*": "H to 3 Ru"}, "along_the_path": {"before": {"eV_against_the_top_on_the_structures_mesh": -0.68, "parting_C1–H2_Å": 1.1, "bonded": "O to 1 Ru"}, "top": {"eV_against_the_top_on_the_structures_mesh": 0.0, "parting_C1–H2_Å": 1.5, "bonded": "C to 1 Ru; H to 1 Ru; O to 1 Ru"}, "after": {"eV_against_the_top_on_the_structures_mesh": -0.61, "parting_C1–H2_Å": 2.41, "bonded": "C to 1 Ru; H to 3 Ru; O to 1 Ru"}}, "at_the_top": {"bonds_to_the_slab_Å": {"C1–Ru(s)": [2.33], "H2–Ru(s)": [1.7], "O8–Ru(s)": [2.26]}, "own_bonds_Å": {"C1–H3": 1.1, "C1–H4": 1.1, "C1–C5": 1.51, "C5–H6": 1.11, "C5–H7": 1.11, "C5–O8": 1.46, "O8–H9": 0.98}, "bader_charge_e": -0.19, "bader_charges_e": {"C1": -0.15, "H2": -0.03, "H3": 0.01, "H4": 0.02, "C5": 0.44, "H6": 0.01, "H7": 0.01, "O8": -1.06, "H9": 0.55}, "work_function_eV": {"the_layer_alone": 3.85, "with_it": 3.51}, "wavenumbers_cm-1": "961i 83 113 134 180 261 343 379 477 532 714 868 910 1012 1073 1112 1204 1220 1363 1377 1431 1722 2826 2911 2941 2982 3492", "to_the_nearest_spectators_Å": ["H4–H(l) 2.41", "H4–H(l) 2.41"], "structure_Å": "C1 0.00 0.00 2.27; H2 -0.47 -0.97 1.23; H3 -0.82 -0.40 2.89; H4 -0.03 1.09 2.37; C5 1.31 -0.57 2.75; H6 1.41 -0.46 3.85; H7 1.40 -1.64 2.49; O8 2.40 0.17 2.14; H9 3.25 -0.30 2.31; Ru(s) -0.22 0.13 -0.05; Ru(s) 2.50 0.12 -0.12; H(l) 1.18 3.17 2.12; H(l) -2.12 2.25 2.67"}}, "notes": ["Some of the clean face's values are from a cell of another width.", "In RPBE the reactant lies above the free molecule at this structure, so barriers and rates from that state mean little there."], "doubts": ["The barrier to getting through the layer from the gas has no estimate here, and may be what limits this step."], "run_times": ["a search for a fragment's layers with the learned potential PET-MAD (244 atoms): 5,777 s on 16 vCPUs (AMD EPYC).", "anneals by molecular dynamics, and relaxations with a learned potential, and not DFT (136 atoms): 109 s on one shared H100.", "relaxations with a learned potential, and not DFT (136 atoms): 1 s on one shared H100.", "rev-vdW-DF2 relaxation of a slab in our DFT code, 4 runs (136 atoms): 282 to 364 s each on 16 vCPUs (AMD EPYC).", "rev-vdW-DF2 single point on a slab in our DFT code, with a search for lower electronic states, 4 runs (136 to 145 atoms): 92 to 1,116 s each on 16 vCPUs (AMD EPYC).", "a search for a fragment's poses with the learned potential PET-MAD (109 atoms): 677 s on 16 vCPUs (AMD EPYC).", "a search for a step's saddles with the learned potential PET-MAD, 2 runs (109 to 145 atoms): 1,045 to 2,765 s each on 16 vCPUs (Intel Xeon).", "a search for a fragment's poses among spectators with the learned potential PET-MAD (145 atoms): 802 s on 16 vCPUs (Intel Xeon).", "rev-vdW-DF2 search for a saddle and its ends in our DFT code, with the learned potential PET-MAD choosing the steps (145 atoms): 1,994 s on 16 vCPUs (AMD EPYC).", "r²SCAN+rVV10 single point on a slab in our DFT code, with a search for lower electronic states, 2 runs (136 to 145 atoms): 489 to 618 s each on 16 vCPUs (AMD EPYC, Intel Xeon).", "optB88-vdW single point on a slab in our DFT code, with a search for lower electronic states, 2 runs (136 to 145 atoms): 123 to 145 s each on 16 vCPUs (AMD EPYC, Intel Xeon).", "RPBE single point on a slab in our DFT code, with a search for lower electronic states, 2 runs (136 to 145 atoms): 117 to 133 s each on 16 vCPUs (AMD EPYC, Intel Xeon).", "rev-vdW-DF2 force constants of an adsorbate by finite differences in our DFT code, 2 runs (145 atoms): 1,025 to 1,790 s each on 16 vCPUs (AMD EPYC, Intel Xeon)."]}